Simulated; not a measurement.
{"material": "amorphous Si₉₂N₈ at 2.439 g/cm³", "nominal_atomic_percent": {"N": 8.0, "Si": 92.0}, "how_its_cells_were_made": "Learned potentials (NEPs) cooled 6 melts of about 100 atoms (starting temperature 2400 to 3200 K) at 5.6 to 310 K/ps, at the stated density. Of several coolings of each, the amorphous one of lowest energy was annealed by the learned potential PET-MAD. The amorphous ones were 5 from NEP89 and 1 from the NEP fitted to PBEsol. VASP, in r²SCAN+rVV10 without spin, then relaxed each glass's atoms at 0 K. Springs hindered gas molecules from forming while it was hot. The density is an input. So fast a quench leaves far more dangling bonds than a real film has, and the composition may really crystallise or unmix.", "cell": "Number 2 of 6. One cell's values scatter about the glass's.", "atoms_in_the_cell": {"N": 8, "Si": 92}, "structure": {"method": "A learned potential's quench, last relaxed in r²SCAN+rVV10 by our DFT code.", "cubic_cell_side_angstrom": 12.244, "positions_angstrom": {"N": [[11.58, 7.08, 3.39], [5.32, 0.99, 9.72], [1.48, 5.43, 2.94], [4.52, 9.8, 8.92], [10.28, 9.14, 1.84], [9.91, 11.78, 3.02], [8.48, 10.98, 0.6], [8.0, 9.79, 3.22]], "Si": [[9.54, 2.67, 5.02], [9.62, 1.64, 11.92], [1.17, 5.1, 7.61], [1.47, 8.6, 8.44], [7.75, 8.79, 7.84], [10.13, 7.87, 7.94], [8.33, 5.66, 9.56], [11.35, 4.59, 8.54], [6.7, 7.23, 9.15], [5.32, 1.42, 7.99], [6.89, 5.9, 5.26], [10.79, 7.85, 10.2], [6.38, 9.71, 3.93], [6.28, 1.07, 1.44], [5.18, 5.24, 6.72], [0.63, 10.74, 8.17], [0.4, 11.38, 1.83], [0.21, 1.6, 10.22], [11.24, 4.24, 4.95], [8.12, 4.15, 6.24], [0.26, 7.15, 7.03], [2.62, 11.25, 1.38], [1.63, 5.41, 1.19], [12.02, 1.38, 1.87], [3.6, 6.26, 10.4], [11.97, 5.71, 10.54], [6.38, 5.14, 3.11], [5.66, 11.74, 4.98], [2.77, 9.06, 2.1], [5.58, 9.48, 0.1], [11.66, 4.81, 0.46], [6.33, 3.49, 7.69], [6.47, 12.0, 10.25], [3.69, 4.59, 5.16], [0.65, 11.56, 10.34], [2.27, 8.15, 10.66], [10.85, 9.62, 5.13], [1.8, 12.13, 6.72], [10.7, 10.11, 7.35], [9.88, 1.29, 3.0], [3.96, 9.77, 10.61], [11.79, 9.39, 0.97], [2.26, 8.33, 4.27], [9.61, 11.53, 11.6], [9.62, 5.87, 1.1], [8.34, 2.12, 1.51], [2.87, 6.18, 3.68], [12.03, 5.42, 3.18], [8.99, 11.74, 7.37], [8.63, 12.19, 9.59], [9.52, 5.55, 7.56], [6.78, 7.78, 11.4], [1.76, 2.08, 2.81], [2.13, 3.45, 6.32], [10.08, 7.59, 2.67], [7.86, 4.37, 1.46], [4.79, 2.47, 0.32], [0.05, 7.9, 4.79], [11.68, 2.54, 12.21], [5.04, 8.76, 2.24], [10.39, 1.28, 6.71], [0.69, 2.7, 4.74], [3.7, 8.75, 7.75], [6.15, 10.37, 8.64], [8.98, 6.98, 11.41], [11.32, 10.02, 11.08], [4.74, 6.47, 2.15], [2.25, 2.55, 9.7], [2.81, 11.64, 11.31], [10.86, 2.38, 8.71], [8.87, 2.21, 9.85], [1.86, 4.89, 9.84], [4.61, 6.71, 8.36], [7.18, 3.74, 9.83], [9.12, 10.47, 2.13], [5.19, 6.16, 12.09], [3.22, 0.3, 3.17], [3.37, 11.33, 5.21], [11.45, 11.37, 3.83], [4.78, 3.5, 3.47], [6.8, 11.41, 0.26], [1.44, 7.82, 0.62], [8.88, 8.67, 4.29], [3.95, 1.37, 10.75], [3.19, 3.51, 1.63], [6.63, 11.96, 7.0], [6.27, 4.13, 11.94], [2.98, 1.72, 7.6], [12.23, 0.64, 5.45], [3.99, 9.13, 5.48], [5.34, 1.23, 3.5], [7.13, 8.19, 5.66]]}}, "density": {"method": "It's an input.", "g_per_cm3": 2.44}, "pressure": {"method": "The static pressure at that density, in r²SCAN+rVV10 by our DFT code.", "known_error": "It was within 1.5 GPa of VASP's in 19 films. It depends on the quench, and isn't a prediction of a deposited film's stress.", "gpa": 3.7}, "thermal_conductivity": {"method": "Calculated by the harmonic theory of Allen and Feldman, in r²SCAN+rVV10 without spin, by our plane-wave PAW DFT code. That relaxed the cell's atoms again at its volume, to 0.003 eV/Å, and found its force constants by perturbation theory, at 500 eV and the k-point (¼, ¼, ¼). They were interpolated to 4×4×4 wavevectors. The long-ranged forces of the Born charges are left out in this cell, where the filled and empty levels at that k-point, which may be a defect's, lie within 0.5 eV, and the levels there are smeared by 0.05 eV. A mode's diffusivity sums its couplings to the others by the heat flux, and we gave that sum's delta function a Gaussian's standard deviation of 1.2 meV, which is four spacings of the lower half of the modes. The modes have Bose–Einstein statistics, and the structure is frozen at every temperature. Anharmonicity, the long free paths of sound waves, any electrons' heat and a film's interfaces are left out.", "known_error": "It failed its check, and can read far too low. For 17 films of silicon nitride, silicon and carbon at room temperature, it gave a median 0.7 of the measured value, and 0.4 to 1.0 for eight in ten. It told them apart no better than one constant does. Hydrogenated silicon came out at a third of the measured value, and a bulk diamond-like carbon at under a tenth. Three carbon films read 0.8 to 1.5 at room temperature, and 0.4 to 0.9 at 100 K.", "cautions": ["Some of these results are doubtful; see the notes after them."], "at_300_k_w_per_m_k": 0.783, "along_x_y_and_z_at_300_k_w_per_m_k": [0.771, 0.828, 0.749], "by_temperature_w_per_m_k": {"100 K": 0.455, "150 K": 0.606, "200 K": 0.695, "250 K": 0.749, "300 K": 0.783, "400 K": 0.82, "500 K": 0.84, "600 K": 0.851}, "notes_on_the_results": {"cautions": ["In this cell, halving or doubling the Gaussian changes the value at 100 K by 13%."]}}, "run_times": ["r²SCAN+rVV10 relaxation, perturbation theory and Allen–Feldman sums in our DFT code (100 atoms): 631 s on 16 vCPUs (AMD EPYC)."]}